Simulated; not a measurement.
{"formula": "MnTe", "space_group": "P6_3/mmc", "property": "electric field gradients and quadrupole couplings", "method": {"name": "r²SCAN+rVV10", "program": "dft", "known_error": "In our tests on 74 crystals, none a known magnet or with a U, 83 quadrupole couplings lay typically 10% from the measured ones, but small ones can be far off, and in four salts with nearly degenerate d orbitals Fe's Mössbauer splittings were mostly 1.6 to 3 times too large."}, "notes": ["The gradients are for atoms at rest. Vzz is the tensor's principal value of largest size. A coupling is the size of eQVzz/h, for the isotope's tabulated quadrupole moment Q (Stone, IAEA, INDC(NDS)-0833, 2021).", "Spin–orbit coupling is left out, which can move the gradients at and beside Te. In our tests it moved some heavy elements' by next to nothing, and Bi's in Bi₂Se₃ by over half.", "The gradients are those of the magnetic state, whose order, uneven filling of the orbitals or slight distortion can give a site a gradient or an asymmetry that the structure's symmetry forbids. Where it makes a site's atoms differ, the largest is given. An NQR line leaves out the hyperfine field of that order, which would split it.", "The remaining notes are on the crystal's structure and ground state.", "A real form can lie above another if it is made at high pressure or temperature. DFT can also misrank two forms, as r²SCAN puts rutile above anatase, and hcp Co above bcc.", "Without a U, the gap in r²SCAN+rVV10 of a compound with moments on an open d shell can be several times too narrow.", "With spin–orbit coupling a gap in r²SCAN+rVV10 is usually too narrow, so it needn't be nearer the real one than the gap without.", "r²SCAN+rVV10 can choose the wrong magnetic order, or give one to a crystal that really has none."], "structure": {"cell": {"a": 4.109, "c": 6.577}, "sites": [["Mn", "2a", 0, 0, 0], ["Te", "2c", "1/3", "2/3", 0.25]], "relaxed_in": "r²SCAN+rVV10", "starting_structure": "a measured one from the Crystallography Open Database"}, "values": {"sites": {"Mn": {"Vzz_1e21_V_per_m2": -0.39, "asymmetry": 0.0, "Vzz_axis": "along c", "isotope": "55Mn", "quadrupole_coupling_size_MHz": 3.1, "highest_NQR_line_MHz": 0.929}, "Te": {"Vzz_1e21_V_per_m2": -4.04, "asymmetry": 0.0}}}, "ground_state": {"method": "r²SCAN+rVV10", "program": "dft", "energy_above_hull_meV_per_atom": 12, "magnetic_order": "antiferromagnetic"}, "notes_on_the_results": {"notes": ["By Löwdin's projections, Mn's d orbitals hold 5.45 electrons, and dxy + dx²−y² − (dxz + dyz)/2 − dz² is −0.01, with z along the axis of Vzz. These counts move charge from anions to cations, so they compare only between sites with like neighbours, and to about 0.03 electron. A positive imbalance makes Vzz more positive, but uneven p orbitals, which aren't counted, often outweigh it.", "The remaining notes are on the crystal's structure and ground state.", "The crystal lies 12 meV per atom above another structure of this formula, one from our own calculations in space group P4/nmm."]}, "run_times": {"this_property": ["r²SCAN+rVV10 single point with electric field gradients (4 atoms, 486 k-points, spin-polarised): 11 s on 4 vCPUs (AMD EPYC).", "r²SCAN+rVV10 single point (4 atoms, 486 k-points, spin-polarised): 9 s on 4 vCPUs (AMD EPYC).", "Together these used 80 vCPU-seconds."]}}